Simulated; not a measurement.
{"formula": "BaAl2Si3O4N4", "space_group": "Cmc2_1", "property": "Raman spectrum", "method": {"name": "harmonic modes at Γ, from force constants, Born charges and Raman tensors by perturbation theory in r²SCAN, with Placzek's formula for a powder's areas at 532 nm and 300 K, off resonance", "program": "The DFT code, with our own scripts for the modes, their symmetries and their areas", "known_error": "In our tests on 40 insulators, half of 110 measured Raman lines were met within 1.4%, and nine in ten within 7%; none of those crystals had an imaginary mode at Γ."}, "notes": ["Strongest means of largest area. Widths aren't calculated, and a narrow line may stand taller.", "A mode whose frequency is imaginary or zero has no Raman strength.", "Only a few kinds of bond are examined in naming a mode's motion, so it may also stretch others.", "A negative frequency is an imaginary one.", "Stability away from Γ wasn't calculated.", "The remaining notes are on the crystal's structure and ground state.", "The gap in r²SCAN is typically 20 to 30% too narrow, by our tests."], "caution": "Some of these results are doubtful; see the notes after them.", "values": {"lines_allowed_by_symmetry": 81, "strongest_line_cm-1": null, "strongest_line_percent_of_area": null, "strongest_line_efficiency_1e-9_per_cm_per_sr": null, "total_efficiency_1e-9_per_cm_per_sr": null, "lines": [{"frequency_cm-1": -33, "symmetry": "A2", "area_percent_of_strongest": null, "kinetic_energy_and_motion": "Ba 76%, O 20%"}, {"frequency_cm-1": -26, "symmetry": "B1", "area_percent_of_strongest": null, "kinetic_energy_and_motion": "Ba 49%, O 34%"}, {"frequency_cm-1": 52, "symmetry": "A1", "area_percent_of_strongest": null, "kinetic_energy_and_motion": "Ba 94%"}, {"frequency_cm-1": 73, "symmetry": "B2", "area_percent_of_strongest": null, "kinetic_energy_and_motion": "Ba 72%"}, {"frequency_cm-1": 106, "symmetry": "A1", "area_percent_of_strongest": null, "kinetic_energy_and_motion": "Ba 67%"}, {"frequency_cm-1": 117, "symmetry": "B2", "area_percent_of_strongest": null, "kinetic_energy_and_motion": "Ba 91%"}, {"frequency_cm-1": 120, "symmetry": "A2", "area_percent_of_strongest": null, "kinetic_energy_and_motion": "O 58%, Ba 23%"}, {"frequency_cm-1": 121, "symmetry": "B1", "area_percent_of_strongest": null, "kinetic_energy_and_motion": "N 37%, O 25%, Si 20%"}, {"frequency_cm-1": 132, "symmetry": "B2", "area_percent_of_strongest": null, "kinetic_energy_and_motion": "O 51%, Al 24%, N 20%"}, {"frequency_cm-1": 151, "symmetry": "A1", "area_percent_of_strongest": null, "kinetic_energy_and_motion": "O 42%, Si 23%, N 21%"}, {"frequency_cm-1": 153, "symmetry": "A2", "area_percent_of_strongest": null, "kinetic_energy_and_motion": "O 64%, Al 18%"}, {"frequency_cm-1": 181, "symmetry": "B1", "area_percent_of_strongest": null, "kinetic_energy_and_motion": "O 95%"}, {"frequency_cm-1": 185, "symmetry": "A2", "area_percent_of_strongest": null, "kinetic_energy_and_motion": "Si 37%, N 34%, O 26%"}, {"frequency_cm-1": 200, "symmetry": "A1", "area_percent_of_strongest": null, "kinetic_energy_and_motion": "O 39%, Al 24%, N 21%"}, {"frequency_cm-1": 233, "symmetry": "A1", "area_percent_of_strongest": null, "kinetic_energy_and_motion": "O 37%, N 30%, Al 19%"}, {"frequency_cm-1": 247, "symmetry": "B1", "area_percent_of_strongest": null, "kinetic_energy_and_motion": "O 52%, Si 21%, Al 15%"}, {"frequency_cm-1": 257, "symmetry": "B1", "area_percent_of_strongest": null, "kinetic_energy_and_motion": "O 46%, Al 22%, Si 18%"}, {"frequency_cm-1": 257, "symmetry": "A2", "area_percent_of_strongest": null, "kinetic_energy_and_motion": "O 64%, N 21%"}, {"frequency_cm-1": 261, "symmetry": "B2", "area_percent_of_strongest": null, "kinetic_energy_and_motion": "O 64%, N 20%"}, {"frequency_cm-1": 265, "symmetry": "A2", "area_percent_of_strongest": null, "kinetic_energy_and_motion": "O 35%, N 25%, Al 24%"}, {"frequency_cm-1": 282, "symmetry": "A1", "area_percent_of_strongest": null, "kinetic_energy_and_motion": "Al 30%, O 28%, Si 22%"}, {"frequency_cm-1": 300, "symmetry": "B2", "area_percent_of_strongest": null, "kinetic_energy_and_motion": "O 47%, Al 28%"}, {"frequency_cm-1": 308, "symmetry": "A1", "area_percent_of_strongest": null, "kinetic_energy_and_motion": "O 59%, N 16%, Al 15%"}, {"frequency_cm-1": 317, "symmetry": "B2", "area_percent_of_strongest": null, "kinetic_energy_and_motion": "O 40%, Si 35%"}, {"frequency_cm-1": 325, "symmetry": "A1", "area_percent_of_strongest": null, "kinetic_energy_and_motion": "Si 35%, N 24%, Al 23%"}, {"frequency_cm-1": 328, "symmetry": "B2", "area_percent_of_strongest": null, "kinetic_energy_and_motion": "N 44%, O 29%, Al 16%"}, {"frequency_cm-1": 329, "symmetry": "A2", "area_percent_of_strongest": null, "kinetic_energy_and_motion": "O 37%, Al 31%, Si 24%"}, {"frequency_cm-1": 343, "symmetry": "A2", "area_percent_of_strongest": null, "kinetic_energy_and_motion": "O 44%, Si 42%"}, {"frequency_cm-1": 343, "symmetry": "B1", "area_percent_of_strongest": null, "kinetic_energy_and_motion": "O 34%, Si 33%, Al 25%"}, {"frequency_cm-1": 345, "symmetry": "B1", "area_percent_of_strongest": null, "kinetic_energy_and_motion": "Si 43%, N 34%, O 20%"}, {"frequency_cm-1": 355, "symmetry": "B2", "area_percent_of_strongest": null, "kinetic_energy_and_motion": "Al 39%, O 34%, N 20%"}, {"frequency_cm-1": 356, "symmetry": "A1", "area_percent_of_strongest": null, "kinetic_energy_and_motion": "O 51%, Al 27%, N 18%"}, {"frequency_cm-1": 394, "symmetry": "B1", "area_percent_of_strongest": null, "kinetic_energy_and_motion": "Si 43%, O 40%"}, {"frequency_cm-1": 401, "symmetry": "A2", "area_percent_of_strongest": null, "kinetic_energy_and_motion": "N 41%, Si 28%, O 20%"}, {"frequency_cm-1": 403, "symmetry": "B2", "area_percent_of_strongest": null, "kinetic_energy_and_motion": "Al 43%, N 37%"}, {"frequency_cm-1": 419, "symmetry": "B1", "area_percent_of_strongest": null, "kinetic_energy_and_motion": "N 38%, O 26%, Al 21%"}, {"frequency_cm-1": 440, "symmetry": "B2", "area_percent_of_strongest": null, "kinetic_energy_and_motion": "N 55%, Si 23%"}, {"frequency_cm-1": 441, "symmetry": "A1", "area_percent_of_strongest": null, "kinetic_energy_and_motion": "N 54%, O 21%, Al 17%"}, {"frequency_cm-1": 448, "symmetry": "B2", "area_percent_of_strongest": null, "kinetic_energy_and_motion": "Si 38%, N 35%"}, {"frequency_cm-1": 453, "symmetry": "A2", "area_percent_of_strongest": null, "kinetic_energy_and_motion": "Si 54%, O 16%, N 15%"}, {"frequency_cm-1": 469, "symmetry": "A1", "area_percent_of_strongest": null, "kinetic_energy_and_motion": "N 49%, O 25%"}, {"frequency_cm-1": 528, "symmetry": "A1", "area_percent_of_strongest": null, "kinetic_energy_and_motion": "O 48%, N 33%"}, {"frequency_cm-1": 531, "symmetry": "B2", "area_percent_of_strongest": null, "kinetic_energy_and_motion": "Si 29%, O 29%, Al 24%"}, {"frequency_cm-1": 559, "symmetry": "B2", "area_percent_of_strongest": null, "kinetic_energy_and_motion": "O 54%, N 34%"}, {"frequency_cm-1": 576, "symmetry": "A1", "area_percent_of_strongest": null, "kinetic_energy_and_motion": "O 30%, Si 24%, N 23%"}, {"frequency_cm-1": 581, "symmetry": "B2", "area_percent_of_strongest": null, "kinetic_energy_and_motion": "Si 30%, N 29%, O 22%"}, {"frequency_cm-1": 586, "symmetry": "A2", "area_percent_of_strongest": null, "kinetic_energy_and_motion": "Si 47%, Al 29%, N 15%"}, {"frequency_cm-1": 622, "symmetry": "B2", "area_percent_of_strongest": null, "kinetic_energy_and_motion": "Si 62%, Al 16%"}, {"frequency_cm-1": 632, "symmetry": "A1", "area_percent_of_strongest": null, "kinetic_energy_and_motion": "Al 57%, Si 18%, O 16%"}, {"frequency_cm-1": 642, "symmetry": "B1", "area_percent_of_strongest": null, "kinetic_energy_and_motion": "Al 46%, O 30%, Si 21%"}, {"frequency_cm-1": 644, "symmetry": "A1", "area_percent_of_strongest": null, "kinetic_energy_and_motion": "Al 37%, Si 33%, O 17%"}, {"frequency_cm-1": 648, "symmetry": "B1", "area_percent_of_strongest": null, "kinetic_energy_and_motion": "Si 53%, Al 32%"}, {"frequency_cm-1": 648, "symmetry": "A2", "area_percent_of_strongest": null, "kinetic_energy_and_motion": "Al 45%, O 29%, Si 22%"}, {"frequency_cm-1": 685, "symmetry": "A1", "area_percent_of_strongest": null, "kinetic_energy_and_motion": "Si 48%, Al 27%"}, {"frequency_cm-1": 690, "symmetry": "B2", "area_percent_of_strongest": null, "kinetic_energy_and_motion": "Al 59%, O 20%, Si 19%"}, {"frequency_cm-1": 723, "symmetry": "B2", "area_percent_of_strongest": null, "kinetic_energy_and_motion": "Si 50%, Al 20%, N 15%"}, {"frequency_cm-1": 733, "symmetry": "A1", "area_percent_of_strongest": null, "kinetic_energy_and_motion": "Si 80%"}, {"frequency_cm-1": 819, "symmetry": "A2", "area_percent_of_strongest": null, "kinetic_energy_and_motion": "N 73%, Si 19%; stretches Si–N"}, {"frequency_cm-1": 822, "symmetry": "B1", "area_percent_of_strongest": null, "kinetic_energy_and_motion": "N 63%, Si 18%; stretches Si–N"}, {"frequency_cm-1": 834, "symmetry": "A2", "area_percent_of_strongest": null, "kinetic_energy_and_motion": "O 57%, N 21%, Si 16%; stretches Si–O"}, {"frequency_cm-1": 846, "symmetry": "B1", "area_percent_of_strongest": null, "kinetic_energy_and_motion": "O 59%, Si 25%; stretches Si–O"}, {"frequency_cm-1": 851, "symmetry": "B1", "area_percent_of_strongest": null, "kinetic_energy_and_motion": "N 72%, Si 24%; stretches Si–N"}, {"frequency_cm-1": 851, "symmetry": "B2", "area_percent_of_strongest": null, "kinetic_energy_and_motion": "O 45%, Si 27%, N 24%; stretches Si–O and Si–N"}, {"frequency_cm-1": 859, "symmetry": "A1", "area_percent_of_strongest": null, "kinetic_energy_and_motion": "O 40%, N 31%, Si 24%"}, {"frequency_cm-1": 868, "symmetry": "A2", "area_percent_of_strongest": null, "kinetic_energy_and_motion": "N 55%, Si 27%, O 16%; stretches Si–N"}, {"frequency_cm-1": 878, "symmetry": "A1", "area_percent_of_strongest": null, "kinetic_energy_and_motion": "N 63%, Si 25%; stretches Si–N"}, {"frequency_cm-1": 886, "symmetry": "A1", "area_percent_of_strongest": null, "kinetic_energy_and_motion": "N 57%, O 24%, Si 16%; stretches Si–N"}, {"frequency_cm-1": 900, "symmetry": "B2", "area_percent_of_strongest": null, "kinetic_energy_and_motion": "N 80%; stretches Si–N"}, {"frequency_cm-1": 924, "symmetry": "B1", "area_percent_of_strongest": null, "kinetic_energy_and_motion": "N 75%, Si 24%; stretches Si–N"}, {"frequency_cm-1": 925, "symmetry": "B2", "area_percent_of_strongest": null, "kinetic_energy_and_motion": "N 61%, O 19%"}, {"frequency_cm-1": 929, "symmetry": "A1", "area_percent_of_strongest": null, "kinetic_energy_and_motion": "N 72%"}, {"frequency_cm-1": 931, "symmetry": "A2", "area_percent_of_strongest": null, "kinetic_energy_and_motion": "N 80%, Si 19%; stretches Si–N"}, {"frequency_cm-1": 949, "symmetry": "B2", "area_percent_of_strongest": null, "kinetic_energy_and_motion": "O 54%, N 21%, Al 16%"}, {"frequency_cm-1": 962, "symmetry": "A1", "area_percent_of_strongest": null, "kinetic_energy_and_motion": "O 61%, N 17%, Al 15%"}, {"frequency_cm-1": 969, "symmetry": "B1", "area_percent_of_strongest": null, "kinetic_energy_and_motion": "N 87%; stretches Si–N"}, {"frequency_cm-1": 977, "symmetry": "A2", "area_percent_of_strongest": null, "kinetic_energy_and_motion": "N 81%, Si 18%; stretches Si–N"}, {"frequency_cm-1": 978, "symmetry": "A1", "area_percent_of_strongest": null, "kinetic_energy_and_motion": "N 78%; stretches Si–N"}, {"frequency_cm-1": 978, "symmetry": "B2", "area_percent_of_strongest": null, "kinetic_energy_and_motion": "O 58%, N 26%"}, {"frequency_cm-1": 1023, "symmetry": "A1", "area_percent_of_strongest": null, "kinetic_energy_and_motion": "O 75%, Si 18%; stretches Si–O"}, {"frequency_cm-1": 1027, "symmetry": "B2", "area_percent_of_strongest": null, "kinetic_energy_and_motion": "N 43%, O 32%, Si 20%; stretches Si–N"}, {"frequency_cm-1": 1074, "symmetry": "B2", "area_percent_of_strongest": null, "kinetic_energy_and_motion": "N 57%, Si 23%, O 16%; stretches Si–N"}], "optical_modes_by_where_symmetry_allows_them": {"Raman": "17A2", "Raman and infrared": "24A1 + 16B1 + 24B2"}, "mean_electronic_permittivity": 3.22}, "structure": {"cell": {"a": 5.729, "b": 13.524, "c": 9.508}, "sites": [["Ba", "4a", 0, 0.0165, 0], ["Al", "4a", 0, 0.2873, 0.0377], ["Al", "4a", 0, 0.4736, 0.2541], ["Si", "4a", 0, 0.298, 0.4853], ["Si", "8b", 0.2445, 0.3265, 0.7606], ["O", "4a", 0, 0.4068, 0.4104], ["O", "4a", 0, 0.4068, 0.1016], ["O", "8b", 0.2494, 0.0502, 0.2592], ["N", "4a", 0, 0.2081, 0.35], ["N", "4a", 0, 0.2874, 0.8446], ["N", "8b", 0.246, 0.2893, 0.5881]], "relaxed_in": "r²SCAN", "starting_structure": "a calculated one from the Open Quantum Materials Database"}, "ground_state": {"method": "r²SCAN", "program": "dft", "energy_above_hull_meV_per_atom": 0, "magnetic_order": "none"}, "notes_on_the_results": {"notes": ["By the unsettled areas, the line of largest area above 50 cm⁻¹, at 528 cm⁻¹ and of symmetry A1, has an efficiency of 6.19 × 10⁻⁹ per cm and steradian, and 9% of the area of all the transverse lines above 50 cm⁻¹. Together, they have 70.5 × 10⁻⁹ per cm and steradian.", "The line at 153 cm⁻¹ is 97% as strong as the strongest, so a small error could make them change places.", "No strongest line or area counts as a value, since the structure is unstable as calculated.", "In the vibration at 528 cm⁻¹, with the largest move of an atom taken as 0.1 Å, the first-order changes of length include +0.01 to +0.02 Å for Si–O (1.63 to 1.67 Å long), −0.01 to +0.02 Å for Si–N (1.70 to 1.77 Å long, and changing most at 1.70), +0.02 to +0.04 Å for Al–O (1.71 to 1.77 Å long, and changing most at 1.71), −0.01 to +0.04 Å for Al–N (1.84 to 1.85 Å long), −0.06 to 0.00 Å for Ba–O (2.85 to 3.37 Å long, and changing most at 2.88) and +0.01 to +0.02 Å for Ba–N (3.12 to 3.36 Å long, and changing most at 3.36).", "For the three strongest lines by the unsettled areas, the sites with at least 15% of the kinetic energy are: O3 (45%) and N2 (30%) in the A1 line at 528 cm⁻¹; O1 (36%), O3 (19%) and Al2 (18%) in the A2 line at 153 cm⁻¹; N3 (24%) and N1 (19%) in the A1 line at 441 cm⁻¹. An element's sites are numbered in the structure's order.", "An imaginary frequency means that in r²SCAN the crystal would distort along that vibration. Moving the atoms along the vibration at 33i cm⁻¹ would lower the space group to P2_1.", "Polar modes are given at their transverse frequencies, with only the Raman area that is scattered within about 15 cm⁻¹ of those. Their longitudinal and oblique waves scatter at other frequencies, up to 1081 cm⁻¹, and are left out of the lines, the total and the shares."]}, "run_times": {"this_property": ["r²SCAN DFPT Γ-point phonons, permittivity and Born charges with their ground state (28 atoms, 32 k-points, further k-points of its own for the field's response): 57 s on 16 vCPUs (AMD EPYC).", "r²SCAN DFPT Raman tensors and χ⁽²⁾ with their ground state (28 atoms, 18 k-points, 48-point k-mesh for the density and further k-points of its own for the field's response): 4.1 min on 16 vCPUs (Intel Xeon).", "Together these used 81 vCPU-minutes."]}}